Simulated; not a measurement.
{"formula": "C13H3BBr6F2N2S", "space_group": "P-1", "property": "electric field gradients and quadrupole couplings", "method": {"name": "r²SCAN+rVV10", "program": "dft", "known_error": "In our tests on 74 crystals, 83 quadrupole couplings of various elements lay typically 10% from the measured ones, and within 25% four times in five, though small ones can be far off."}, "notes": ["The gradients are for atoms at rest. Vzz is the tensor's principal value of largest size. A coupling is the size of eQVzz/h, for the isotope's tabulated quadrupole moment Q (Stone, IAEA, INDC(NDS)-0833, 2021). A site's number counts its element's sites in the structure's order.", "Our tests had no ²H, and no ¹⁴N in a molecule. Where water or a CH₃, NH₃ or NH₄ group turns, a measured coupling is an average, and can be far smaller."], "caution": "Some of these results are doubtful; see the notes after them.", "values": {"sites": {"C1": {"Vzz_1e21_V_per_m2": 1.67, "asymmetry": 0.91}, "C2": {"Vzz_1e21_V_per_m2": -1.88, "asymmetry": 0.62}, "C3": {"Vzz_1e21_V_per_m2": 2.19, "asymmetry": 0.29}, "C4": {"Vzz_1e21_V_per_m2": 3.19, "asymmetry": 0.22}, "C5": {"Vzz_1e21_V_per_m2": -1.86, "asymmetry": 0.64}, "C6": {"Vzz_1e21_V_per_m2": 2.36, "asymmetry": 0.68}, "C7": {"Vzz_1e21_V_per_m2": 2.12, "asymmetry": 0.25}, "C8": {"Vzz_1e21_V_per_m2": 2.44, "asymmetry": 0.63}, "C9": {"Vzz_1e21_V_per_m2": 2.56, "asymmetry": 0.07}, "C10": {"Vzz_1e21_V_per_m2": 0.88, "asymmetry": 0.61}, "C11": {"Vzz_1e21_V_per_m2": -1.63, "asymmetry": 0.65}, "C12": {"Vzz_1e21_V_per_m2": 1.75, "asymmetry": 0.69}, "C13": {"Vzz_1e21_V_per_m2": 2.77, "asymmetry": 0.17}, "H1": {"Vzz_1e21_V_per_m2": 2.93, "asymmetry": 0.06, "isotope": "2H", "quadrupole_coupling_size_MHz": 0.202, "highest_NQR_line_MHz": 0.155}, "H2": {"Vzz_1e21_V_per_m2": 3.01, "asymmetry": 0.06, "isotope": "2H", "quadrupole_coupling_size_MHz": 0.208, "highest_NQR_line_MHz": 0.159}, "H3": {"Vzz_1e21_V_per_m2": 2.84, "asymmetry": 0.06, "isotope": "2H", "quadrupole_coupling_size_MHz": 0.196, "highest_NQR_line_MHz": 0.15}, "B": {"Vzz_1e21_V_per_m2": -0.084, "asymmetry": 0.49, "isotope": "11B", "quadrupole_coupling_size_MHz": 0.083, "highest_NQR_line_MHz": 0.043}, "N1": {"Vzz_1e21_V_per_m2": 4.59, "asymmetry": 0.56, "isotope": "14N", "quadrupole_coupling_size_MHz": 2.27, "highest_NQR_line_MHz": 2.02}, "N2": {"Vzz_1e21_V_per_m2": 4.46, "asymmetry": 0.56, "isotope": "14N", "quadrupole_coupling_size_MHz": 2.2, "highest_NQR_line_MHz": 1.96}, "S": {"Vzz_1e21_V_per_m2": 18.0, "asymmetry": 0.65, "isotope": "33S", "quadrupole_coupling_size_MHz": 30.3, "highest_NQR_line_MHz": 16.2}, "Br1": {"Vzz_1e21_V_per_m2": 82.7, "asymmetry": 0.04, "Vzz_axis": "towards a neighbouring C", "isotope": "79Br", "quadrupole_coupling_size_MHz": 618, "highest_NQR_line_MHz": 309}, "Br2": {"Vzz_1e21_V_per_m2": 80.5, "asymmetry": 0.17, "Vzz_axis": "towards a neighbouring C", "isotope": "79Br", "quadrupole_coupling_size_MHz": 601, "highest_NQR_line_MHz": 302}, "Br3": {"Vzz_1e21_V_per_m2": 80.4, "asymmetry": 0.06, "Vzz_axis": "towards a neighbouring C", "isotope": "79Br", "quadrupole_coupling_size_MHz": 600, "highest_NQR_line_MHz": 300}, "Br4": {"Vzz_1e21_V_per_m2": 80.1, "asymmetry": 0.07, "Vzz_axis": "towards a neighbouring C", "isotope": "79Br", "quadrupole_coupling_size_MHz": 598, "highest_NQR_line_MHz": 299}, "Br5": {"Vzz_1e21_V_per_m2": 81.8, "asymmetry": 0.05, "Vzz_axis": "towards a neighbouring C", "isotope": "79Br", "quadrupole_coupling_size_MHz": 611, "highest_NQR_line_MHz": 305}, "Br6": {"Vzz_1e21_V_per_m2": 81.0, "asymmetry": 0.22, "Vzz_axis": "towards a neighbouring C", "isotope": "79Br", "quadrupole_coupling_size_MHz": 604, "highest_NQR_line_MHz": 305}, "F1": {"Vzz_1e21_V_per_m2": 15.1, "asymmetry": 0.05}, "F2": {"Vzz_1e21_V_per_m2": 14.9, "asymmetry": 0.02}}}, "structure": {"cell": {"a": 9.103, "b": 10.638, "c": 10.609, "alpha": 114.9, "beta": 99.75, "gamma": 89.88}, "sites": [["C", "2i", 0.0049, 0.2564, 0.239], ["C", "2i", 0.0432, 0.1642, 0.8625], ["C", "2i", 0.0693, 0.3087, 0.908], ["C", "2i", 0.0838, 0.924, 0.2183], ["C", "2i", 0.0897, 0.0635, 0.2418], ["C", "2i", 0.1526, 0.2897, 0.3156], ["C", "2i", 0.2059, 0.1686, 0.3174], ["C", "2i", 0.2112, 0.3455, 0.9891], ["C", "2i", 0.206, 0.8225, 0.382], ["C", "2i", 0.2117, 0.874, 0.2832], ["C", "2i", 0.2696, 0.2234, 0.9922], ["C", "2i", 0.3606, 0.8824, 0.2595], ["C", "2i", 0.4602, 0.8371, 0.3395], ["H", "2i", -0.0085, 0.3754, 0.8835], ["H", "2i", 0.3155, 0.1558, 0.3653], ["H", "2i", 0.3891, 0.9168, 0.1835], ["B", "2i", 0.1905, 0.9578, 0.8787], ["N", "2i", 0.0325, 0.8801, 0.8069], ["N", "2i", 0.1684, 0.1146, 0.9167], ["S", "2i", 0.3787, 0.788, 0.4483], ["Br", "2i", 0.0422, 0.8025, 0.4581], ["Br", "2i", 0.1252, 0.6216, 0.792], ["Br", "2i", 0.2559, 0.464, 0.3979], ["Br", "2i", 0.3141, 0.5204, 0.0724], ["Br", "2i", 0.3358, 0.1791, 0.6628], ["Br", "2i", 0.4577, 0.2075, 0.0788], ["F", "2i", 0.2416, 0.9395, 0.9995], ["F", "2i", 0.2887, 0.9096, 0.7849]], "relaxed_in": "r²SCAN+rVV10", "starting_structure": "a measured one from the Crystallography Open Database"}, "ground_state": {"method": "r²SCAN+rVV10", "program": "dft", "energy_above_hull_meV_per_atom": 268, "magnetic_order": "none"}, "notes_on_the_results": {"notes": ["By Löwdin's projections, Br1's p orbital along the axis of Vzz holds 1.14 electrons, and the two across it 1.93 each on average; Br5's p orbital along the axis of Vzz holds 1.15 electrons, and the two across it 1.94 each on average; Br6's p orbital along the axis of Vzz holds 1.13 electrons, and the two across it 1.91 each on average. These counts move charge from anions to cations, so they compare only between sites with like neighbours, and to about 0.03 electron. In our tests such counts followed large changes of a gradient, but not always those of about 10%.", "Where the asymmetry is near 1, Vzz's sign and axis say little.", "The remaining notes are on the crystal's structure and ground state.", "In our tests on crystals of molecules, so narrow a gap in r²SCAN+rVV10 was typically 25 to 40% narrower than HSE06's, which may itself be too narrow."]}, "run_times": {"this_property": ["r²SCAN+rVV10 single point with electric field gradients (56 atoms, 48 k-points): 26 s on 16 vCPUs (AMD EPYC).", "r²SCAN+rVV10 single point (56 atoms, 48 k-points): 46 s on 16 vCPUs (AMD EPYC).", "Together these used 19 vCPU-minutes."]}}